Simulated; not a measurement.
{"formula": "Bi3(TeO6)(BO3)", "space_group": "P6_3", "property": "relaxed structure and ground state", "method": {"name": "PBEsol", "program": "dft", "in_general": "The crystal is relaxed with density functional theory in a plane-wave PAW code, using PBEsol, a GGA functional, with spin. DFT starts from a learned potential's guess (PET-MAD or PET-OMat) where that lies near the starting structure, and from the starting structure too where the guess goes far. A few collinear magnetic orders are tried wherever a moment survives, and the relaxation keeps the starting symmetry unless such an order lowers it. All this is at 0 K, for perfectly ordered crystals, without zero-point energy, spin–orbit coupling, a Hubbard U or long-range dispersion forces.", "caveats": ["Spin–orbit coupling, which is left out, may narrow this gap. In our tests on 266 insulators with bismuth, pooled over methods from PBE and r²SCAN to hybrids and G₀W₀, it took 0.45 eV off the gap in the median, and up to 1.7."]}, "values": {"volume_Å3_per_atom": 13.91, "density_g_per_cm3": 7.75, "formation_energy_eV_per_atom": -1.503, "band_gap_eV": 2.71, "least_direct_gap_eV": 2.88, "magnetic_order": "none"}, "structure": {"cell": {"a": 8.821, "c": 5.781}, "sites": [["Bi", "6c", 0.0506, 0.3467, 0], ["B", "2a", 0, 0, 0.187], ["Te", "2b", "1/3", "2/3", 0.5305], ["O", "6c", 0.0763, 0.1798, 0.6805], ["O", "6c", 0.1253, 0.5864, 0.7248], ["O", "6c", 0.214, 0.7536, 0.3377]], "relaxed_in": "PBEsol", "starting_structure": "a measured one from the Crystallography Open Database", "before_relaxation": {"space_group": "P6_3", "cell": {"a": 8.751, "c": 5.898}, "sites": [["Bi", "6c", 0.0479, 0.3462, 0], ["B", "2a", 0, 0, 0.1819], ["Te", "2b", "1/3", "2/3", 0.5256], ["O", "6c", 0.0804, 0.1813, 0.6736], ["O", "6c", 0.126, 0.5853, 0.7111], ["O", "6c", 0.2135, 0.7536, 0.339]]}}, "measured": ["Measured at an unlisted temperature: a = 8.751 Å and c = 5.898 Å (Xia et al., Journal of the American Chemical Society, 2016; COD 4125285). The relaxed volume is 0.4% smaller. In the measured cell, the relaxed fractional coordinates put every atom within 0.06 Å of its measured place."], "notes_on_the_results": {"notes": ["Relaxed Bi₃(TeO₆)(BO₃): space group P6_3, 28 atoms in the primitive cell, 13.91 Å³ per atom, 7.75 g/cm³", "Neighbours: Bi has 6 O at 2.25 to 2.46 Å. B has 3 O at 1.38 Å. Te has 6 O (3 at 1.94 and 3 at 1.96 Å) [TeO₆ octahedron, angles 83 to 98°]. O1 has 1 B at 1.38 Å and 2 Bi at 2.32 and 2.44 Å. O2 has 1 Te at 1.96 Å and 2 Bi at 2.32 and 2.46 Å. O3 has 1 Te at 1.94 Å and 2 Bi at 2.25 and 2.46 Å.", "Formation energy: −1.503 eV per atom, from rhombohedral Bi (space group R-3m), α-rhombohedral B (space group R-3m), trigonal Te (space group P3_121) and O₂ molecules.", "Magnetism: no moments survive from a start with parallel spins.", "Band gap (PBEsol): 2.71 eV, indirect, from a point near k = (0, 0, 0.15) to a point near k = (0, 0, 0.38). At their nearest, the two edges' k-points lie 0.25 Å⁻¹ apart. The least direct gap is 2.88 eV, at a point near k = (0, 0, 0.1). Spin–orbit coupling, which is left out, may narrow this gap. In our tests on 266 insulators with bismuth, pooled over methods from PBE and r²SCAN to hybrids and G₀W₀, it took 0.45 eV off the gap in the median, and up to 1.7. Here k is in the reciprocal axes of the conventional cell."]}, "run_times": {"this_calculation": ["PBEsol single point, 2 runs (28 atoms): 23 s (175 k-points) and 80 s (36 k-points, spin-polarised) on 4 vCPUs.", "PBEsol relaxation (28 atoms, 36 k-points, 6 steps): 23 s on 4 vCPUs (AMD EPYC).", "PBEsol single point with band energies (28 atoms, 36 k-points, bands at 54 k-points): 35 s on 16 vCPUs (AMD EPYC).", "PBEsol single point with band energies, 2 runs (28 atoms, 36 k-points): 15 s (bands at 5 k-points) and 19 s (bands at 18 k-points) on 4 vCPUs (Intel Xeon).", "Together these used 20 vCPU-minutes."]}}